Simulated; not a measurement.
{"formula": "Cu3PSe4", "space_group": "Pmn2_1", "property": "vacancy", "of": {"defect": "Cu vacancy", "site": ["Cu", "4b", 0.2465, 0.3242, 0.4897], "charge": 0}, "method": {"name": "r²SCAN supercell, relaxed in a fixed cell", "program": "dft", "known_error": "In 25 pure metals the vacancy's energy was 0.3 eV from the measured one on average and up to 1.1 eV off, and five vacancies other than O's in compounds with a gap were 0.2 to 1.1 eV too low; no alloy or metallic compound was checked, and of magnetic compounds only two oxides, whose O vacancies were 0.3 and 0.9 eV too high."}, "notes": ["It is in a supercell of 64 atoms that repeats every 12.0 Å.", "This functional tends to spread holes that may really be localised, with a distortion and a deep level, and no starting structure was made to localise a single one.", "Only the neutral defect was calculated, though in a crystal with a gap a charged one may cost less.", "An element's sites are numbered in the order in which the structure lists them.", "The remaining notes are on the crystal's structure and ground state.", "r²SCAN puts Cu's and Ag's filled d levels too high, so such a compound's gap is typically 0.6 to 1.1 eV too narrow, and can close."], "caution": "Some of these results are doubtful; see the notes after them.", "structure": {"cell": {"a": 7.675, "b": 6.668, "c": 6.377}, "sites": [["Cu", "2a", 0, 0.1539, 0], ["Cu", "4b", 0.2465, 0.3242, 0.4897], ["P", "2a", 0, 0.8275, 0.4989], ["Se", "2a", 0, 0.1453, 0.623], ["Se", "2a", 0, 0.8214, 0.1423], ["Se", "4b", 0.2427, 0.6639, 0.6168]], "relaxed_in": "r²SCAN", "starting_structure": "a measured one from the Crystallography Open Database"}, "values": {"formation_energy_with_its_atom_put_in_its_element_eV": -0.04, "the_same_with_no_atom_moved_eV": 0.24, "element_as": "fcc Cu (space group Fm-3m)", "change_of_net_moment_muB": null}, "ground_state": {"method": "r²SCAN", "program": "dft", "energy_above_hull_meV_per_atom": 0, "magnetic_order": "none"}, "notes_on_the_results": {"notes": ["Of the sites that DFT relaxed, the cheapest is Cu2. Since its energy is below zero, the perfect crystal would give up some Cu to the element.", "Relaxing moves the nearest atoms: 4 Se by 0.12 Å inwards on average.", "It has no moment in this cell, where both spins share an odd number of electrons equally, though a lone vacancy would have at least one unpaired. The crystal's gap in r²SCAN is 0.34 eV, and the vacancy leaves 1.0 holes in the valence band or near it. Electrons or holes crowd the band of so small a cell, and an estimate of that, 0.18 eV, has been taken off the energy. Even so, the vacancy's energy can lie 0.5 eV from a lone one's.", "A learned potential (PET-OMat) gave DFT its first guesses, and found no other low minimum by pushing the atoms around this vacancy. Also relaxed: Cu1, 0.03 eV higher (its largest move is Se's 0.17 Å)."]}, "run_times": {"this_property": ["The learned potential PET-OMat, relaxations of a supercell with a vacancy (63 atoms, 2 defect positions): 58 s on 16 vCPUs (AMD EPYC).", "r²SCAN relaxation in a fixed cell, 3 runs (2×2×2 k-mesh): from 44 s (63 atoms, 4 steps) to 66 s (64 atoms, 5 steps) on 16 vCPUs, summing to 2.8 min.", "r²SCAN single point, 8 runs (63 atoms): from 35 s (2×2×2 k-mesh) to 2.1 min (3×3×3 k-mesh) on 16 vCPUs (AMD EPYC), summing to 11 min.", "r²SCAN single point, 2 runs (16 atoms): 24 s (32 k-points) and 54 s (108 k-points) on 4 vCPUs (AMD EPYC).", "Together these used 3.9 vCPU-hours.", "Its runs, timed or not, include those on the perfect crystal, but not any shared ones behind its element's energy."]}}